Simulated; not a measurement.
{"series": "Cl on the dangling bonds in a stack of HfO₂ on GaAs(110)", "what_changes": "the site", "about": "These values are gathered from the members' own records, and the series may have further members that aren't given here. A pair of members is compared in the methods that have both. The methods disagree on it if two put it in opposite orders, each by more than any stated margin, and it's otherwise too close to tell if one is within that margin. Signs are counted likewise. A percentage is null where the mean size is within the margin. Agreement between methods doesn't show that they're right.", "quantities": [{"quantity": "the binding energy against the free atoms or radicals, in eV, with the Fermi level at mid-gap in GaAs", "methods_and_checks": ["Plane-wave PAW DFT, with waves that fade out about a cutoff of 510 eV and end at 561, the one k-point (¼, ¼, ¼) and 0.01 eV of Gaussian smearing. The meta-GGA r²SCAN and the screened hybrid HSE06 each relaxed all the atoms, at a fixed lattice. The learned potential PET-MAD proposed the forms. Each defect is in its lowest held charge, and a group such as OH is whole unless a note says otherwise. A layer's band edges are calculated apart, in the same functional on a k-mesh, and lined up by the potential at its inner atoms. They are the bulk material's, and lack a thin layer's confinement, though a monolayer's are those of the lone sheet. A crystal's have r²SCAN's shift from spin–orbit coupling, which nothing else has, and a glass's lie in the tails of its bands. Against 10 measured activation energies of H₂'s reaction with dangling bonds and of the H's loss, with zero-point terms, HSE06 was 0.35 eV off on average (16% of their size). That missed our marks, but beat predicting no change between like cases. The others' mean misses were: HISS 0.36 eV (17%), r²SCAN 0.39 eV (18%). At the Si and Ge of a channel, its barriers counted from H₂ in the gas were on average 0.33 eV too low (21%), and its energies to free an H atom 0.48 eV too high (18%). Some of the measured barriers count from H₂ dissolved in the oxide, which could move that first error by 0.1 eV (6%) either way. Those are all in Si, SiGe, SiC or SiO₂, and no other material's, passivant's or step's energy was checked. r²SCAN's anharmonic X–H stretches were on average 2.6% from 12 measured ones, some of them on free surfaces. That failed our check, as it did no better between like cases than predicting no change. Against 10 measured levels of dangling bonds at Si and SiC under SiO₂, HSE06 was 0.58 eV off on average (28% of the gap). That failed our check, as it did no better between like cases than predicting no change. On Si its +1/0 levels were on average 0.31 eV too low (28%), and its 0/−1 levels 0.13 eV too high (12%). On SiC those of a C adatom over a second-layer C, which may not be the measured centre, were 2.01 eV too high (62%). Against 46 measured levels of main-group defects in bulk crystals, placed in the middle of such stacks' channels, HSE06 gave a value for 43, and was 0.13 eV off on average (7% of the gap). That missed our marks, but beat predicting no change between like cases. Against 24 measured levels of transition metals placed likewise, HSE06 was 0.18 eV off on average (13% of the gap). That passed our check. Against 9 measured levels in insulators, which are less surely assigned, HSE06 gave a value for 7, and was 0.54 eV off on average (8% of the insulator's calculated gap), mostly too low. That missed our marks, but beat predicting no change between like cases. Against 36 measured valence offsets at insulators, HSE06 was 0.73 eV off on average (36% of their size), mostly too low. That missed our marks, but beat predicting no change between like cases. HSE06's isotropic hyperfine couplings were a median of 22% from 9 measured ones. That missed our marks, but beat predicting no change between like cases. For HfO₂ on GaAs(110), the HSE06 barrier for holes from GaAs into amorphous HfO₂, as a mean over its interfaces, is 0.92 eV (38%) over the median of 3 laboratories' measurements, which span 0.8 eV. For HfO₂ on GaAs(110), the HSE06 barrier for electrons from the valence edge of GaAs into amorphous HfO₂, as a mean over its interfaces, is 1.04 eV (32%) under one laboratory's measurement. On HfO₂ on GaAs(110): Its faces' As was allowed to bond to the film's metal but not to O, which sets a large dipole. One As atom there is threefold. In HSE06 the film's bands, and probably its defects' levels with them, lie 1.1 eV lower against the channel than on a cation-terminated (001) face, and the barrier for electrons is 1.0 eV in place of 2.1."], "members": [{"member": "a dangling bond on As, backed by three Ga, at H110, 1.1 Å into the GaAs from interface 2, the lower (110) face of GaAs under HfO₂", "note": "At mid-gap HSE06 has the charge −1 when bare, and −2 with the passivant. The stack was built round an H atom at this site, so a larger passivant may have less room than one that was there as the insulator grew. In HSE06 the passivant isn't only a cap, as it also bonds to other atoms: in charge 0, Hf198. Such a charge's energies aren't those of one bond. In HSE06's charge −1 the passivant has left the defect's own atoms, and bonds to Hf140 and Hf198. In HSE06's charge −2 the passivant has left the defect's own atoms, and bonds to Hf140 and Hf198. With the passivant: In HSE06's charge −1 and −2 every held start rebonded, so that the defect left the site at which it was made, or spread into the glass. A level to a charge that stayed includes that rearrangement, which needn't be undone when the carrier returns. With the passivant: In r²SCAN charge 0 lies 0.18 eV lower, by its relaxation alone, once the defect has moved to a site nearby, which isn't counted here.", "HSE06": 2.82, "HISS": 2.93, "r²SCAN": 3.17}, {"member": "a dangling bond on Ga, backed by three As, at H104, 0.9 Å into the GaAs from interface 2, the lower (110) face of GaAs under HfO₂", "note": "At mid-gap HSE06 has the charge +1 when bare, and 0 with the passivant. The stack was built round an H atom at this site, so a larger passivant may have less room than one that was there as the insulator grew. In HSE06 the passivant isn't only a cap, as it also bonds to other atoms: in charge 0, Hf184. Such a charge's energies aren't those of one bond.", "HSE06": 3.1, "HISS": 3.23, "r²SCAN": 3.39}], "agreement": {"margin": 0.05, "all methods": {"on_each_member's_sign": {"agree": 2, "disagree": 0}, "on_each_pair's_order": {"agree": 1, "disagree": 0}}, "HISS against HSE06": {"on_each_member's_sign": {"agree": 2, "disagree": 0}, "on_each_pair's_order": {"agree": 1, "disagree": 0}, "mean_difference": 0.12, "mean_absolute_difference_as_percent_of_the_mean_size": 4.1, "mean_absolute_difference_in_changes_between_members_as_percent_of_their_mean_size": 7.1}, "r²SCAN against HSE06": {"on_each_member's_sign": {"agree": 2, "disagree": 0}, "on_each_pair's_order": {"agree": 1, "disagree": 0}, "mean_difference": 0.32, "mean_absolute_difference_as_percent_of_the_mean_size": 10.8, "mean_absolute_difference_in_changes_between_members_as_percent_of_their_mean_size": 21.4}}}, {"quantity": "the energy that passivation takes up, in eV, with atoms exchanged with their elements and the Fermi level at mid-gap in GaAs", "methods_and_checks": ["Plane-wave PAW DFT, with waves that fade out about a cutoff of 510 eV and end at 561, the one k-point (¼, ¼, ¼) and 0.01 eV of Gaussian smearing. The meta-GGA r²SCAN and the screened hybrid HSE06 each relaxed all the atoms, at a fixed lattice. The learned potential PET-MAD proposed the forms. Each defect is in its lowest held charge, and a group such as OH is whole unless a note says otherwise. A layer's band edges are calculated apart, in the same functional on a k-mesh, and lined up by the potential at its inner atoms. They are the bulk material's, and lack a thin layer's confinement, though a monolayer's are those of the lone sheet. A crystal's have r²SCAN's shift from spin–orbit coupling, which nothing else has, and a glass's lie in the tails of its bands. Against 10 measured activation energies of H₂'s reaction with dangling bonds and of the H's loss, with zero-point terms, HSE06 was 0.35 eV off on average (16% of their size). That missed our marks, but beat predicting no change between like cases. The others' mean misses were: HISS 0.36 eV (17%), r²SCAN 0.39 eV (18%). At the Si and Ge of a channel, its barriers counted from H₂ in the gas were on average 0.33 eV too low (21%), and its energies to free an H atom 0.48 eV too high (18%). Some of the measured barriers count from H₂ dissolved in the oxide, which could move that first error by 0.1 eV (6%) either way. Those are all in Si, SiGe, SiC or SiO₂, and no other material's, passivant's or step's energy was checked. r²SCAN's anharmonic X–H stretches were on average 2.6% from 12 measured ones, some of them on free surfaces. That failed our check, as it did no better between like cases than predicting no change. Against 10 measured levels of dangling bonds at Si and SiC under SiO₂, HSE06 was 0.58 eV off on average (28% of the gap). That failed our check, as it did no better between like cases than predicting no change. On Si its +1/0 levels were on average 0.31 eV too low (28%), and its 0/−1 levels 0.13 eV too high (12%). On SiC those of a C adatom over a second-layer C, which may not be the measured centre, were 2.01 eV too high (62%). Against 46 measured levels of main-group defects in bulk crystals, placed in the middle of such stacks' channels, HSE06 gave a value for 43, and was 0.13 eV off on average (7% of the gap). That missed our marks, but beat predicting no change between like cases. Against 24 measured levels of transition metals placed likewise, HSE06 was 0.18 eV off on average (13% of the gap). That passed our check. Against 9 measured levels in insulators, which are less surely assigned, HSE06 gave a value for 7, and was 0.54 eV off on average (8% of the insulator's calculated gap), mostly too low. That missed our marks, but beat predicting no change between like cases. Against 36 measured valence offsets at insulators, HSE06 was 0.73 eV off on average (36% of their size), mostly too low. That missed our marks, but beat predicting no change between like cases. HSE06's isotropic hyperfine couplings were a median of 22% from 9 measured ones. That missed our marks, but beat predicting no change between like cases. For HfO₂ on GaAs(110), the HSE06 barrier for holes from GaAs into amorphous HfO₂, as a mean over its interfaces, is 0.92 eV (38%) over the median of 3 laboratories' measurements, which span 0.8 eV. For HfO₂ on GaAs(110), the HSE06 barrier for electrons from the valence edge of GaAs into amorphous HfO₂, as a mean over its interfaces, is 1.04 eV (32%) under one laboratory's measurement. On HfO₂ on GaAs(110): Its faces' As was allowed to bond to the film's metal but not to O, which sets a large dipole. One As atom there is threefold. In HSE06 the film's bands, and probably its defects' levels with them, lie 1.1 eV lower against the channel than on a cation-terminated (001) face, and the barrier for electrons is 1.0 eV in place of 2.1."], "members": [{"member": "a dangling bond on As, backed by three Ga, at H110, 1.1 Å into the GaAs from interface 2, the lower (110) face of GaAs under HfO₂", "note": "At mid-gap HSE06 has the charge −1 when bare, and −2 with the passivant. The stack was built round an H atom at this site, so a larger passivant may have less room than one that was there as the insulator grew. In HSE06 the passivant isn't only a cap, as it also bonds to other atoms: in charge 0, Hf198. Such a charge's energies aren't those of one bond. In HSE06's charge −1 the passivant has left the defect's own atoms, and bonds to Hf140 and Hf198. In HSE06's charge −2 the passivant has left the defect's own atoms, and bonds to Hf140 and Hf198. With the passivant: In HSE06's charge −1 and −2 every held start rebonded, so that the defect left the site at which it was made, or spread into the glass. A level to a charge that stayed includes that rearrangement, which needn't be undone when the carrier returns. With the passivant: In r²SCAN charge 0 lies 0.18 eV lower, by its relaxation alone, once the defect has moved to a site nearby, which isn't counted here.", "HSE06": -1.52, "HISS": -1.73, "r²SCAN": -1.87}, {"member": "a dangling bond on Ga, backed by three As, at H104, 0.9 Å into the GaAs from interface 2, the lower (110) face of GaAs under HfO₂", "note": "At mid-gap HSE06 has the charge +1 when bare, and 0 with the passivant. The stack was built round an H atom at this site, so a larger passivant may have less room than one that was there as the insulator grew. In HSE06 the passivant isn't only a cap, as it also bonds to other atoms: in charge 0, Hf184. Such a charge's energies aren't those of one bond.", "HSE06": -1.8, "HISS": -2.02, "r²SCAN": -2.1}], "agreement": {"margin": 0.05, "all methods": {"on_each_member's_sign": {"agree": 2, "disagree": 0}, "on_each_pair's_order": {"agree": 1, "disagree": 0}}, "HISS against HSE06": {"on_each_member's_sign": {"agree": 2, "disagree": 0}, "on_each_pair's_order": {"agree": 1, "disagree": 0}, "mean_difference": -0.215, "mean_absolute_difference_as_percent_of_the_mean_size": 13.0, "mean_absolute_difference_in_changes_between_members_as_percent_of_their_mean_size": 3.6}, "r²SCAN against HSE06": {"on_each_member's_sign": {"agree": 2, "disagree": 0}, "on_each_pair's_order": {"agree": 1, "disagree": 0}, "mean_difference": -0.325, "mean_absolute_difference_as_percent_of_the_mean_size": 19.6, "mean_absolute_difference_in_changes_between_members_as_percent_of_their_mean_size": 17.9}}}]}